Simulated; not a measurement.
{"formula": "BaPt2Ga", "space_group": "Pmmn", "property": "plasma frequency and Fermi velocity", "method": {"name": "r²SCAN", "program": "The DFT code and BoltzTraP2 26.3.1", "known_error": "In our tests on 28 metals, its plasma frequencies missed the measured ones by 13% in the median and were mostly too high, most of all in the magnets Fe and FeSn, at 1.7 and 2.6 times the measured."}, "notes": ["BoltzTraP2 interpolated the bands from 1232 irreducible k-points. The sums over the Fermi surface are at 300 K, without spin–orbit coupling. The plasma frequency is Drude's, unscreened. All electrons are taken to have one mean free path λ, which isn't calculated. Correlations that make electrons heavier are left out."], "structure": {"origin_choice": 2, "cell": {"a": 4.363, "b": 7.029, "c": 6.196}, "sites": [["Ba", "2a", 0.25, 0.25, 0.134], ["Pt", "4e", 0.25, 0.0568, 0.6232], ["Ga", "2b", 0.25, 0.75, 0.3848]], "relaxed_in": "r²SCAN", "starting_structure": "a calculated one from the Alexandria database"}, "values": {"plasma_frequency_eV": 4.18, "rms_fermi_velocity_1e5_m_per_s": 7.17, "resistivity_times_mean_free_path_1e-16_ohm_m2": 21.9, "lowest_plasma_frequency_eV": 1.47, "highest_plasma_frequency_eV": 5.29, "resistivity_times_mean_free_path_along_best_axis_1e-16_ohm_m2": 14.8, "resistivity_times_mean_free_path_along_worst_axis_1e-16_ohm_m2": 94.8}, "ground_state": {"method": "r²SCAN", "program": "dft", "energy_above_hull_meV_per_atom": 39, "magnetic_order": "none"}, "notes_on_the_results": {"notes": ["The plasma frequency is 5.29 eV along a, 4.73 along b and 1.47 along c, with a root mean square of 4.18. On their own k-mesh, these sums have 0.31 states per eV and atom at the Fermi level.", "The resistivity times λ is 14.8 × 10⁻¹⁶ Ω m² along a, 17.0 along b and 94.8 along c, with a harmonic mean of 21.9."]}, "run_times": {"this_property": ["r²SCAN single point with band energies (8 atoms, 240 k-points, bands at 81 k-points): 37 s on 4 vCPUs (Intel Xeon).", "r²SCAN single point with band energies, 6 runs (8 atoms, 240 k-points): from 11 s (bands at 192 k-points) to 26 s (bands at 1,232 k-points) on 16 vCPUs (AMD EPYC), summing to 88 s.", "BoltzTraP2, band interpolation and Boltzmann transport, 4 runs (8 atoms, 4 bands): from 4 s (81 irreducible k-points) to 13 s (1,232 irreducible k-points) on 4 vCPUs (AMD EPYC), summing to 28 s.", "Together these used 28 vCPU-minutes."]}}